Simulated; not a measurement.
{"property": "XPS core-level shifts at a defect", "host": "bixbyite Y₂O₃", "formula": "Y2O3", "space_group": "Ia-3", "defect": "an interstitial O next to an interstitial O", "symbol": "O_i–O_i(0)", "charge": 0, "series": ["Core-level shifts of the host's atoms around native defects in bixbyite Y₂O₃"], "method": "Every value is calculated by DFT, and not measured, in the plane-wave PAW program VASP 6.6.1. The cell has 160 sites, on a lattice from r²SCAN in our DFT code, with one mean-value k-point, a cutoff of 410 eV and the PAW files O and Y_sv. The start is the lowest state of this charge in an earlier search of many sites, shapes and spins, in r²SCAN and HSE06. Its relaxation is in the meta-GGA r²SCAN, as a closed shell. That state's bonds, charges and core levels are used to choose at most three atoms, within 5.5 Å of the defect. On that structure, r²SCAN, the screened hybrid HSE06 and the GGA PBEsol give each one's binding energy as the difference of two total energies (ΔSCF), without and with a whole core hole. Its electron leaves the cell, the valence electrons relax, and the atoms and the other core electrons are held. The hole has no spin, and there is no spin–orbit coupling. Such an energy holds a constant of the PAW file, so only its shift is given, from a reference in the same supercell. Our own code aligns each cell with the perfect one by its far atoms' core levels, and takes out the potential of a charged defect's images, as Kumagai and Oba's point charges (Phys. Rev. B 89, 195205) in the crystal's calculated static permittivity. Bader charges are from critic2, with the smooth valence density summed in the whole density's basins, so they can differ from all-electron ones. The warm-ups start from neutral atoms' density, which in a charged cell draws a harmless warning from VASP's mixer (BRMIX).", "definitions": "A positive shift is to a higher binding energy. It's that between two peaks of one sample, with one Fermi level, in the limit of few defects. A defect that moves the Fermi level also moves all the peaks together, which isn't counted. A charged defect's own potential is counted, with no screening by free carriers or by a nearby defect of the other sign. The initial-state part is from the Kohn–Sham core level in the ground state, and the screening part is the rest, which is negative where the electrons screen the hole better than at the reference. The final state is the one that an SCF with a closed shell reached, and there are no satellites, widths or intensities. Few atoms lie beside a dilute defect, so a shift doesn't show that its peak could be seen. A small v is a vacancy.", "lab_check": "This method missed its lab check, whose mark was a mean miss of 25%. On 36 shifts of a host's atom with one or two known bonds changed, r²SCAN's mean miss was 0.63 eV, or 56% of the measured shifts' mean size (59% in HSE06 and 52% in PBEsol). Of the 34 that were measured at 0.3 eV or more, it gave 33 the right sign and 1 almost no shift, but it gave the smaller shift of Si–H in silicon the wrong sign. All are lines of O, C, Si, Ge or As, so no metal's line was checked, and none was measured at a lone defect in a bulk crystal. They are of the same bond at a surface, at an interface or in a film, where its strain, screening and charge differ. Our shift was too large in 13 of the 14 where our defect was charged (mostly O–H), and too small in 15 of the 22 where it was neutral. On 6 shifts between two forms of a guest, mostly in heavily doped or implanted samples, r²SCAN's mean miss was 2.55 eV (89%), with every sign right. Most of that miss is from two shifts in SiO₂ between forms of opposite charge, which it made about 2.5 times too large.", "known_error": "In our tests in r²SCAN, a cell about twice as large moved 35 shifts at 16 charged defects by a mean 0.02 eV (1.5% of their mean size) and at most 0.08, and 12 shifts at 6 neutral ones by a mean 0.04 eV (6%) and at most 0.15, at a deep defect in silicon. A cutoff of 600 eV with harder PAW files for the light elements moved 20 shifts by a mean 0.01 eV (0.7%). Like atoms' core levels in the perfect cells differ by up to 0.04 eV, and mostly by under 0.01, so a shift of under 0.1 eV means little. Searching 61 defects again, with three times the random moves, found a lower state at 7 of their 183 stable charges (4%).", "lines": [{"line": "O 1s", "atom": "O2", "which": "part of the defect itself, on no site of O's own or sharing one", "neighbours_in_r²SCAN": "1 O at 1.47 Å and 3 Y at 2.22 to 2.42 Å", "Bader_charge_in_r²SCAN_e": -0.71, "against": "the line of O in the perfect crystal", "shift_eV": {"r²SCAN": 2.88, "HSE06": 3.06, "PBEsol": 2.76}, "agreement_between_methods": "The three methods agree on the sign. They span 0.30 eV, or 10% of their mean size.", "parts_in_r²SCAN_eV": {"initial_state": 2.59, "screening": 0.29}, "alignment_and_images_included_in_r²SCAN_eV": 0.06, "reference_sites_in_r²SCAN": [{"neighbours": "4 Y at 2.25 to 2.33 Å", "Bader_charge_e": -1.47}]}, {"line": "Y 3d", "atom": "Y6", "which": "the Y whose bonds the defect changes most, or one of several such, which is on or near a site of its own, 2.2 Å from the nearest part of the defect", "neighbours_in_r²SCAN": "8 O at 2.22 to 2.46 Å", "Bader_charge_in_r²SCAN_e": 2.21, "against": "the line of Y on the same kind of site in the perfect crystal", "shift_eV": {"r²SCAN": 0.12, "HSE06": 0.14, "PBEsol": 0.08}, "shift_from_the_mean_line_of_all_its_sites_eV": {"r²SCAN": 0.09, "HSE06": 0.12, "PBEsol": 0.05}, "agreement_between_methods": "The three methods don't settle the sign, as at least one is within 0.1 eV of zero. They span 0.06 eV, or 53% of their mean size.", "parts_in_r²SCAN_eV": {"initial_state": 0.15, "screening": -0.03}, "alignment_and_images_included_in_r²SCAN_eV": 0.06, "reference_sites_in_r²SCAN": [{"share": 0.25, "neighbours": "6 O at 2.28 Å", "Bader_charge_e": 2.21, "shift_from_the_mean_eV": 0.08}, {"is_this_atom's": true, "share": 0.75, "neighbours": "6 O at 2.25 to 2.33 Å", "Bader_charge_e": 2.2, "shift_from_the_mean_eV": -0.03}]}, {"line": "Y 3d", "atom": "Y5", "which": "of the Y at and around the defect, the one with the largest initial-state shift, which is on or near a site of its own, 2.2 Å from the nearest part of the defect", "neighbours_in_r²SCAN": "7 O at 2.22 to 2.36 Å", "Bader_charge_in_r²SCAN_e": 2.19, "against": "the line of Y on the same kind of site in the perfect crystal", "shift_eV": {"r²SCAN": -0.25, "HSE06": -0.25, "PBEsol": -0.26}, "shift_from_the_mean_line_of_all_its_sites_eV": {"r²SCAN": -0.27, "HSE06": -0.28, "PBEsol": -0.28}, "agreement_between_methods": "The three methods agree on the sign. They span 0.01 eV, or 4% of their mean size.", "parts_in_r²SCAN_eV": {"initial_state": -0.25, "screening": 0.0}, "alignment_and_images_included_in_r²SCAN_eV": 0.06, "reference_sites_in_r²SCAN": [{"share": 0.25, "neighbours": "6 O at 2.28 Å", "Bader_charge_e": 2.21, "shift_from_the_mean_eV": 0.08}, {"is_this_atom's": true, "share": 0.75, "neighbours": "6 O at 2.25 to 2.33 Å", "Bader_charge_e": 2.2, "shift_from_the_mean_eV": -0.03}]}], "structure_in_r²SCAN": {"shape": "One O lies between the sites, with 1 O at 1.47 Å and 3 Y at 2.22 to 2.42 Å. One O lies 0.88 Å from a 4-fold site of O, with 1 O at 1.48 Å and 3 Y at 2.22 to 2.38 Å. Those two atoms are 3.26 Å apart. Of the host's other atoms, these have drawn apart: Y–O from 2.28 to 3.18 Å.", "largest_force_eV_per_Å": 0.02, "triplet_above_the_closed_shell_at_this_structure_and_k_point_eV": 3.9, "nearest_and_most_shifted_atoms": {"columns": "atom, x, y and z (Å from the defect's middle), Bader charge (e), and initial-state shift (eV; O 1s and Y 3d) from its own site in the perfect crystal, or for one of the defect's own atoms from its reference", "rows": ["O1 -0.435 0.420 -1.515 -0.76 +2.42", "O2 0.435 -0.420 1.515 -0.71 +2.59", "O3 -0.534 0.458 2.195 -0.84 +2.49", "O4 -1.405 0.345 -0.395 -0.78 +2.33", "Y5 -2.065 1.872 -1.927 +2.19 -0.25", "Y6 0.664 1.450 0.335 +2.21 +0.15", "Y7 0.807 -1.405 -1.867 +2.21 -0.06", "Y8 0.690 -1.327 3.543 +2.21 +0.07", "Y9 -1.712 -1.387 0.961 +2.21 +0.14", "O10 2.126 -0.259 -0.449 -1.44 -0.22", "O11 2.093 -2.401 1.995 -1.44 -0.14", "O12 -0.831 -2.688 2.517 -1.46 +0.09", "O13 1.731 0.186 -3.266 -1.45 -0.08", "O14 -0.382 2.636 -3.301 -1.45 -0.15", "O15 -0.736 3.103 -0.413 -1.46 -0.13", "O16 -3.165 0.154 -2.904 -1.46 -0.05"]}, "primitive_cell_Å": ["5.3045 5.3045 5.3045", "5.3045 -5.3045 -5.3045", "-5.3045 5.3045 -5.3045"], "supercell_matrix": [[-1, 1, 0], [0, -1, 1], [1, 2, 1]], "nearest_image_Å": 15}, "run_times": ["r²SCAN relaxation in VASP, with core levels and a triplet's single point (162 atoms): 2,493 s on 16 vCPUs (AMD EPYC).", "r²SCAN relaxation of the perfect cell in VASP, with core levels and Bader charges (160 atoms): 566 s on 16 vCPUs (AMD EPYC).", "r²SCAN single point in VASP, and its Bader charges in critic2, 2 runs (160 to 162 atoms): 531 to 779 s each on 16 vCPUs (AMD EPYC).", "r²SCAN single points without a core hole and with each, in VASP, from a semilocal warm-up, 3 runs (160 to 162 atoms): 897 to 3,680 s each on 16 vCPUs (AMD EPYC).", "HSE06 single point without a core hole, in VASP, from a semilocal warm-up, 2 runs (160 to 162 atoms): 2,762 to 3,844 s each on 16 vCPUs (AMD EPYC, Intel Xeon).", "HSE06 single point with a core hole, in VASP, from a semilocal warm-up, 6 runs (160 to 162 atoms): 2,620 to 4,084 s each on 16 vCPUs (AMD EPYC, Intel Xeon).", "PBEsol single points without a core hole and with each, in VASP, from a semilocal warm-up, 3 runs (160 to 162 atoms): 494 to 1,552 s each on 16 vCPUs (AMD EPYC).", "PBEsol single point without a core hole, in VASP, from a semilocal warm-up (160 atoms): 256 s on 16 vCPUs (AMD EPYC)."]}